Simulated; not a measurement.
{"formula": "Ta2AlC", "space_group": "P6_3/mmc", "property": "relaxed structure and ground state", "method": {"name": "PBEsol", "program": "dft", "in_general": "The crystal is relaxed with density functional theory in a plane-wave PAW code, using PBEsol, a GGA functional, with spin. DFT starts from a learned potential's guess (PET-MAD or PET-OMat) where that lies near the starting structure, and from the starting structure too where the guess goes far. A few collinear magnetic orders are tried wherever a moment survives, and the relaxation keeps the starting symmetry unless such an order lowers it. All this is at 0 K, for perfectly ordered crystals, without zero-point energy, spin–orbit coupling, a Hubbard U or long-range dispersion forces."}, "values": {"volume_Å3_per_atom": 14.11, "density_g_per_cm3": 11.79, "formation_energy_eV_per_atom": -0.579, "band_gap_eV": 0.0, "magnetic_order": "none"}, "structure": {"cell": {"a": 3.067, "c": 13.863}, "sites": [["Ta", "4f", "1/3", "2/3", 0.5899], ["Al", "2c", "1/3", "2/3", 0.25], ["C", "2a", 0, 0, 0]], "relaxed_in": "PBEsol", "starting_structure": "a calculated one from the Materials Project", "before_relaxation": {"space_group": "P6_3/mmc", "cell": {"a": 3.08, "c": 13.933}, "sites": [["Ta", "4f", "1/3", "2/3", 0.5899], ["Al", "2c", "1/3", "2/3", 0.25], ["C", "2a", 0, 0, 0]]}}, "notes_on_the_results": {"notes": ["Relaxed Ta₂AlC: space group P6_3/mmc, 8 atoms in the primitive cell, 14.11 Å³ per atom, 11.79 g/cm³", "Neighbours: Ta has 3 C at 2.17 Å, 3 Al at 2.84 Å and 9 Ta (3 at 3.06 and 6 at 3.07 Å). Al has 6 Ta at 2.84 Å and 6 Al at 3.07 Å [anticuboctahedron]. C has 6 Ta at 2.17 Å [CTa₆ octahedron].", "Formation energy: −0.579 eV per atom, from bcc Ta (space group Im-3m), fcc Al (space group Fm-3m) and graphite (space group P6_3/mmc).", "Magnetism: no moments. No lower state came from starting with parallel spins.", "Band gap (PBEsol): none, so it is a metal. The density of states at the Fermi level, averaged over about 0.1 eV, is 0.35 per eV per atom."]}, "run_times": {"this_calculation": ["PBEsol single point, 5 runs (8 atoms): from 3 s (128 k-points, spin-polarised) to 5 s (432 k-points, spin-polarised, light settings) on 4 vCPUs (AMD EPYC), summing to 19 s.", "PBEsol relaxation, 2 runs (8 atoms): 7 s (1,024 k-points, 4 steps) and 8 s (432 k-points, 6 steps) on 4 vCPUs (AMD EPYC).", "PBEsol single point with band energies (8 atoms, 507 k-points, bands at 164 k-points): 6 s on 4 vCPUs (AMD EPYC).", "Together these used 2.7 vCPU-minutes."]}}